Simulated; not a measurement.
{"title": "A matched pair for the selective deposition of Mo: MoF₆, with AcOH as the inhibitor, on Mo(110) and on Si₃N₄", "precursor": "MoF₆ [molybdenum hexafluoride]", "inhibitor": "AcOH [acetic acid]", "co-reactant": "H₂ [hydrogen]", "series": ["Selective deposition: each precursor, after AcOH [acetic acid], on two surfaces. The first is bare Mo(110), and the second is amorphous Si₃N₄ with 4.3 NH₂ and 4.3 NH per nm²", "Selective deposition: MoF₆ [molybdenum hexafluoride], after each inhibitor, on two surfaces. The first is bare Mo(110), and the second is amorphous Si₃N₄ with 4.3 NH₂ and 4.3 NH per nm²"], "method": "Plane-wave PAW DFT, on periodic slabs. Learned potentials quenched any glass and proposed the poses and paths, and r²SCAN+rVV10 refined the lowest, so it gives the structures, bond lengths and charges. The other functionals' energies are single points on those structures, with hybrids only where the slab has a gap. A lower pose or path may exist, and only a few sorts of first reaction were searched. On a layer those were up to three sorts at what is left of the surface, and one attack on the inhibitor.", "known_errors": "Such calculations failed our test of whether they predict a measured selectivity. A kinetic rule, which we fixed beforehand, turned their energies into a call of growth on one surface, on the other, or with no selectivity. It was right for 22 of 50 published cases (44%), where always saying “no selectivity” is right for 25. Of the 25 selective cases it got 6 and had 3 backwards, and it called 9 of the other 25 selective. Where all the functionals agreed it was right for 19 of 38. On 24 further cases it got 11, as does that same guess. This tests the slabs, the energies and that rule together, and says nothing of any one energy's accuracy. The simpler comparisons of rates that are given here weren't tested themselves, and neither they nor the methods' agreement should be read as a forecast of whether or where a film grows. Each surface is one small, ideal patch, which is taken to stay as it is. A rate is that of the most reactive site that was found, however scarce, so a face with few such sites can seem as reactive as one with many. Steps, grain boundaries, dirt, later reactions, the precursor's decomposition in the gas and the growth of nuclei are left out, so a ratio of first steps' rates isn't a film's selectivity. This method's transition states missed our check against measurements: r²SCAN+rVV10 put 18 of 19, mostly of small molecules on silicon and metals, lower against the gas than experiments do, and was off by 0.38 eV on average (76% of their mean size, or 3.7 decades in a rate at 250 °C), and rev-vdW-DF2 by 0.30 eV (59%). A second check judged r²SCAN+rVV10's mean errors by pass marks that we fixed beforehand. Its measurements are mostly of small molecules, and its desorptions mostly of weakly bound ones, near 200 K. The 55 free-energy barriers to desorption from metals were 22% off, mostly too high, which passes, but is no better than guessing one value for all (rev-vdW-DF2 was 30% off, mostly too low, and misses). Without Au and Ag r²SCAN+rVV10's error is 32%, which would miss. The 31 on bare oxides and graphite were 18% off, which passes (rev-vdW-DF2 was 29% off, and misses). The 20 prefactors of desorption were 1.5 decades off, mostly too high, which only just passes, but is no better than guessing one value for all. The 16 free-energy barriers to a first reaction on metals were 26% off, mostly too low, which misses (rev-vdW-DF2 was 26% off, mostly too low, and misses). The 14 free-energy barriers to a layer's decomposition on metals were 51% off, mostly too high, which misses, and is no better than guessing one value for all (rev-vdW-DF2 was 50% off, and misses). The worst was four times too high, in a perfect layer that left its fragments no free site, and 3 more layers gave no value. The 10 chances that a precursor reacts at a collision were 4.2 decades off, too high in 8, which misses, and is no better than guessing one value for all (rev-vdW-DF2 was 4.0 decades off, too high in 8, and misses). About half of those references are our estimates from the dose that saturates a face, whereas the calculation is for its best site. The 12 chances that H₂ or CH₄ reacts at a collision with a metal were 1.6 decades off, too high in 12, which passes (rev-vdW-DF2 was 1.0 decades off, too high in 10, and passes). The 43 full layers' densities were 27% off, which misses. On metals the outcome was right for 42 of 43 molecules that react on heating, and 18 of 27 that leave whole, which misses. Another 5 of its slowest cases hadn't ended. No rate was checked for a precursor of Mo, Ru or Hf, on a native oxide, or for any precursor on a layer. The Si₃N₄ slab isn't in its lowest form. The values here count from the slab as it was prepared, unless they say otherwise.", "definitions": "Energies are electronic ones, in eV, with no zero-point term. A binding energy, a top and a reaction energy count from the surface and the molecule apart, and are negative where they lie lower. A reaction's top is its highest saddle, or what stands in for one, and its products may lie higher still. Its barrier is that top above the whole molecule's bound state, as it's given. No barrier was searched between that state and the gas or a path's start, so the desorption barrier is taken as the binding's size. A reaction's values are those of the site where its path was followed, and its product may lie lower at another. A table of the fastest reaction's rates takes each method's own fastest at each temperature. But on a layer each reaction's way in from the gas was followed too, and gives the top where it's the harder step. A layer's loss counts from the intact layer, with any co-reactant apart. It's that of one of the better-held molecules, so a weaker one may go sooner, and the last ones later. A method that has no value for it is given r²SCAN+rVV10's in the fates. Those and the uptakes are a freshly dosed layer's, before any co-reactant. A star marks what is bound to the surface, and ·H a molecule or ligand that has taken up a hydrogen.", "rates": {"about": "Rates are by transition-state theory, from each named method's energies on r²SCAN+rVV10's structures, with a value for each temperature. The spread is the range of the methods' logarithms. rev-vdW-DF2 and optB88-vdW are close kin, so their agreement shows little. Gases are ideal, with their translation, rigid rotation, symmetry number and spin. Calculated vibrations are r²SCAN+rVV10's harmonic ones, of the whole molecule and of the surface's light atoms that it engages. A small imaginary one counts as real, and any under 50 cm⁻¹ is raised to that. Vibrations from the clean face are r²SCAN+rVV10's harmonic ones for the same sort of state without the inhibitor, so they leave out any entropy that crowding takes. Estimated vibrations come from a rule of ours, which turns a gas's rigid motions into soft vibrations and is fitted to calculated ones, so their prefactors are only typical ones. On 919 calculated states, most of them outside that fit, it misses the free energy's thermal part by 12% on average (about 13-fold in a rate at 280 °C), and by far more with bulky ligands, so it's shifted to match a like calculated state where there is one. Every site is taken to cover 0.2 nm², to match the calculated one, to ignore its neighbours and to trap each molecule that strikes it while it's empty. Desorption follows from that by detailed balance. “At once” marks a constant over kT/h, about 10¹³ s⁻¹, where this theory fails and no spread is given. A reaction's rate is how fast an unreacted site is converted for good, if that were its only reaction. A product can fall back until its by-product leaves, or until a further step uses it up, which is assumed to take a second. Only the time that a site spends unreacted is counted, so a rate can exceed that step's. A reaction with no barrier, whose product lies below the bound molecule, is taken straight from the gas, with no wait as that molecule, so its rate is an upper limit. A layer's group that leaves as a molecule counts as lost only once it's in the gas. An H atom that splits off an arriving molecule on a metal is assumed not to return. The rate includes the wait for a molecule, so it can't exceed the collisions, and methods that all reach that limit may still differ on the barrier. Tunnelling, other conformers and a weakly bound molecule's free gliding are left out, so the spread isn't the whole error. These are single steps on an ideal face, and not rates of growth.", "celsius": [250, 400, 550], "pressures_Pa": {"precursor": 10, "inhibitor": 100, "co-reactant": 100}}, "surfaces": {"Mo(110)": {"is": "bare Mo(110)", "work_function_eV": {"r²SCAN+rVV10": 4.74}}, "Si₃N₄": {"is": "amorphous Si₃N₄ with 4.3 NH₂ and 4.3 NH per nm²", "note": "This is one patch of 1.2 nm² of one glass, whose sites differ from each other and from other patches'. Its top has tetrahedra that share an edge, which may be unusually reactive.", "slab's_band_edges_from_the_vacuum_eV": {"r²SCAN+rVV10": {"highest_filled": -4.53, "lowest_empty": -0.76}, "HSE06-D3(BJ)": {"highest_filled": -5.15, "lowest_empty": -0.75}}}}, "precursor_on_the_clean_surfaces": {"Mo(110)": {"cell": "1.12 nm², 64 atoms before the gas, 3×3 k-points and 570 eV", "whole_molecule": {"held_by": "4 bonds between its F and the face's Mo and 2 bonds between its Mo and the face's Mo", "shortest_distances_Å": {"its F to the face's Mo": 2.07, "its Mo to the face's Mo": 3.21}, "its_most_stretched_bond": "Mo–F, by 13%", "bader_charge_of_the_bound_molecule_e": -1.64, "binding_energy_eV": {"r²SCAN+rVV10": -3.39, "rev-vdW-DF2": -2.59, "optB88-vdW": -2.79, "spread": "0.80 eV (24%)"}, "vibrations": "calculated", "desorption": {"log10_prefactor_per_second_at_400_C": 15.7, "log10_rate_constant_per_second": {"r²SCAN+rVV10": [-15.9, -8.8, -4.3], "rev-vdW-DF2": [-8.1, -2.8, 0.6], "optB88-vdW": [-10.0, -4.3, -0.7], "spread": [7.8, 6.0, 4.9]}}}, "fastest_reaction_by_r²SCAN+rVV10_at_400_C": {"equation": "MoF₆ → MoF₄* + F* + F*", "doubts": ["Some of these results are doubtful; see the notes after them."], "sort": "a reaction in which its Mo–F bond parts", "bader_charge_of_the_gas's_atoms_at_its_end_e": -3.02, "reaction_energy_eV": {"r²SCAN+rVV10": -6.16, "rev-vdW-DF2": -5.26, "optB88-vdW": -5.4, "spread": "0.90 eV (15%)"}, "vibrations": "calculated", "notes_on_the_results": {"doubts": ["No barrier was found on the path to its product, so its rate is an upper limit.", "Its reaction energy is that of a lower form of the product, to which no way was calculated."]}}, "other_reactions": [{"equation": "MoF₆ → MoF₄* + F* + F*, in which further bonds part too", "doubts": ["Some of these results are doubtful; see the notes after them."], "r²SCAN+rVV10": {"reaction_energy_eV": -6.08}, "notes_on_the_results": {"doubts": ["Bonds other than its own changed too, and the energies include that.", "Its reaction energy is that of a lower form of the product, to which no way was calculated."]}}]}, "Si₃N₄": {"cell": "1.16 nm², 105 atoms before the gas, 1×1 k-points and 570 eV", "whole_molecule": {"held_by": "1 bond between its Mo and the face's N and 4 hydrogen bonds between its F and the face's H", "shortest_distances_Å": {"its Mo to the face's N": 2.32, "its F to the face's H": 2.12}, "bader_charge_of_the_bound_molecule_e": -0.38, "binding_energy_eV": {"r²SCAN+rVV10": -1.23, "rev-vdW-DF2": -0.95, "optB88-vdW": -1.14, "HSE06-D3(BJ)": -1.15, "spread": "0.28 eV (23%)"}, "vibrations": "calculated", "desorption": {"log10_prefactor_per_second_at_400_C": 17.3, "log10_rate_constant_per_second": {"r²SCAN+rVV10": [7.0, 9.3, 10.8], "rev-vdW-DF2": [9.7, 11.4, 12.5], "optB88-vdW": [7.9, 10.0, 11.3], "HSE06-D3(BJ)": [7.8, 9.9, 11.3], "spread": [2.7, 2.1, 1.7]}}}, "fastest_reaction_by_r²SCAN+rVV10_at_400_C": {"equation": "N–H* + MoF₆ → N–MoF₅* + HF", "doubts": ["Some of these results are doubtful; see the notes after them."], "sort": "exchange of its F with the face's N–H", "lengths_at_its_top_Å": {"N–H, parting": 1.43, "Mo–F, parting": 1.9, "Mo–N, forming": 2.2}, "reaction_energy_with_the_by_product_in_the_gas_eV": {"r²SCAN+rVV10": -0.37, "rev-vdW-DF2": -0.33, "optB88-vdW": -0.47, "HSE06-D3(BJ)": -0.64, "spread": "0.31 eV (84%)"}, "desorption_barrier_of_the_by_product_eV": {"r²SCAN+rVV10": 0.44, "rev-vdW-DF2": 0.39, "optB88-vdW": 0.44, "HSE06-D3(BJ)": 0.35, "spread": "0.09 eV (20%)"}, "vibrations": "calculated", "log10_prefactor_per_second_at_400_C": 12.1, "notes_on_the_results": {"doubts": ["Another proposed path, which might be lower, came to nothing in DFT."]}}, "other_reactions": [{"equation": "MoF₆ → MoF₅* + F*, opening one of the face's Si–N bonds", "r²SCAN+rVV10": {"reaction_energy_eV": -1.85}, "notes_on_the_results": {"doubts": ["At 400 °C its product mostly falls back."]}}]}}, "inhibitor_on_the_clean_surfaces": {"Mo(110)": {"cell": "1.12 nm², 64 atoms before the gas, 3×3 k-points and 540 eV", "doubts": ["Some of these results are doubtful; see the notes after them."], "whole_molecule": {"held_by": "1 bond between its C and the face's Mo and 4 bonds between its O and the face's Mo", "shortest_distances_Å": {"its C to the face's Mo": 2.16, "its O to the face's Mo": 2.13}, "its_most_stretched_bond": "C–O, by 20%", "bader_charge_of_the_bound_molecule_e": -1.01, "binding_energy_eV": {"r²SCAN+rVV10": -1.94, "rev-vdW-DF2": -1.69, "optB88-vdW": -1.72, "spread": "0.25 eV (13%)"}, "vibrations": "calculated", "desorption": {"log10_prefactor_per_second_at_400_C": 18.4, "log10_rate_constant_per_second": {"r²SCAN+rVV10": [0.3, 4.4, 6.9], "rev-vdW-DF2": [2.8, 6.3, 8.5], "optB88-vdW": [2.5, 6.1, 8.3], "spread": [2.5, 1.9, 1.6]}}}, "fastest_reaction_by_r²SCAN+rVV10_at_400_C": {"equation": "AcOH → C₂H₃O* + O* + H*, in which further bonds part too", "sort": "scission of its O–H bond", "lengths_at_its_top_Å": {"O–H, parting": 1.26}, "bader_charge_of_the_gas's_atoms_at_its_end_e": -2.68, "vibrations": "calculated", "log10_prefactor_per_second_at_400_C": 13.2, "notes_on_the_results": {"doubts": ["Bonds other than its own changed too, and the energies include that."]}}, "other_reactions": [{"equation": "AcOH → C₂H₃O₂* + H*, by C–H scission", "doubts": ["Some of these results are doubtful; see the notes after them."], "notes_on_the_results": {"doubts": ["Its reaction energy is that of a lower form of the product, to which no way was calculated."]}}], "notes_on_the_results": {"doubts": ["The bound molecule has a bond far longer than in the gas (C–O, by 20%), so it's only loosely called whole."]}}, "Si₃N₄": {"cell": "1.16 nm², 105 atoms before the gas, 1×1 k-points and 540 eV", "whole_molecule": {"held_by": "1 hydrogen bond between its H and the face's N and 2 hydrogen bonds between its O and the face's H", "shortest_distances_Å": {"its H to the face's N": 1.56, "its O to the face's H": 1.89}, "its_most_stretched_bond": "O–H, by 8%", "bader_charge_of_the_bound_molecule_e": -0.1, "binding_energy_eV": {"r²SCAN+rVV10": -1.02, "rev-vdW-DF2": -0.93, "optB88-vdW": -1.04, "HSE06-D3(BJ)": -1.05, "ωB97M-V": -0.95, "spread": "0.12 eV (12%)"}, "vibrations": "calculated", "desorption": {"log10_prefactor_per_second_at_400_C": 18.0, "log10_rate_constant_per_second": {"r²SCAN+rVV10": [9.0, 11.1, 12.3], "rev-vdW-DF2": [9.9, 11.7, 12.9], "optB88-vdW": [8.9, 10.9, 12.2], "HSE06-D3(BJ)": [8.8, 10.9, 12.1], "ωB97M-V": [9.8, 11.6, 12.8], "spread": [1.1, 0.8, 0.8]}}}, "fastest_reaction_by_r²SCAN+rVV10_at_400_C": {"equation": "NH₂* + AcOH → OAc* + NH₃", "doubts": ["Some of these results are doubtful; see the notes after them."], "sort": "condensation of its O–H with the face's N–H group", "lengths_at_its_top_Å": {"O–H, parting": 1.55, "H–N, forming": 1.07, "Si–O, forming": 2.17}, "reaction_energy_with_the_by_product_in_the_gas_eV": {"r²SCAN+rVV10": -0.68, "rev-vdW-DF2": -0.58, "optB88-vdW": -0.68, "HSE06-D3(BJ)": -0.63, "ωB97M-V": -0.69, "spread": "0.11 eV (16%)"}, "desorption_barrier_of_the_by_product_eV": {"r²SCAN+rVV10": 0.33, "rev-vdW-DF2": 0.28, "optB88-vdW": 0.34, "HSE06-D3(BJ)": 0.29, "ωB97M-V": 0.34, "spread": "0.06 eV (18%)"}, "vibrations": "calculated and estimated", "log10_prefactor_per_second_at_400_C": 13.3, "notes_on_the_results": {"doubts": ["Its top has no imaginary vibration among the atoms that were moved, so it's very flat, or needs more of the face to move."]}}, "other_reactions": [{"equation": "AcOH → OAc* + H*, by O–H scission, opening one of the face's Si–N bonds", "notes_on_the_results": {"doubts": ["At 400 °C its product mostly falls back."]}}]}}, "inhibitor_layers": {"Mo(110)": {"form": "a layer of C₂H₃O and O from AcOH, held by C–Mo and O–Mo bonds (AcOH → C₂H₃O* + O* + ½ H₂)", "doubts": ["Some of these results are doubtful; see the notes after them."], "molecules_in_the_cell": 6, "molecules_per_nm2": 3.9, "height_Å": 3.7, "bonds_to_the_face_of_its_largest_fragment": {"C–Mo": {"for_each_molecule": 2.8, "mean_Å": 2.27}, "O–Mo": {"for_each_molecule": 2.7, "mean_Å": 2.21}}, "share_of_the_face_hidden_from_above": 0.85, "widest_opening_from_above_Å": 1.7, "widest_opening_with_one_missing_Å": 2.7, "energy_of_adding_the_first_eV": {"r²SCAN+rVV10": -3.98, "rev-vdW-DF2": -3.7, "optB88-vdW": -3.73, "spread": "0.28 eV (7%)"}, "loss_by_heat": {"equation": "C₂H₃O* → CH₃* + CO*", "doubts": ["An acid's layer on a metal may also decompose by C–O or C–H scission, which wasn't searched, and so may go far sooner than this.", "Some of these results are doubtful; see the notes after them."], "vibrations": "calculated and estimated", "notes_on_the_results": {"doubts": ["By r²SCAN+rVV10 at 400 °C its product mostly falls back, so its rate of crossing is an upper limit on its decomposing by this path.", "In C₂H₃O* → CH₃* + CO* nothing was followed to the gas. Its products lie where the path ended, which may be far above their lowest places. So the molecule may decompose nearly as fast as it crosses that top."]}}, "loss_by_H₂": {"equation": "C₂H₃O* + H₂ → C₂H₄O + H*", "doubts": ["Some of these results are doubtful; see the notes after them."], "vibrations": "calculated", "notes_on_the_results": {"doubts": ["The layer is crowded, in that its weakest molecule gains 1.1 eV less than a lone one in r²SCAN+rVV10. Any one molecule's loss can relieve that, so a fast loss may only thin the layer."]}}, "notes_on_the_results": {"doubts": ["A lone molecule's first product reacted further as DFT relaxed it, and the layer is of what it became. In a crowded layer that might not happen."]}}, "Si₃N₄": {"form": "a layer of C₂H₃O₂ from AcOH, held by O–Si bonds, in place of some of the face's NH₂ (AcOH + NH₂* → C₂H₃O₂* + NH₃)", "molecules_in_the_cell": 5, "molecules_per_nm2": 4.3, "height_Å": 2.9, "bonds_to_the_face": {"O–Si": {"for_each_molecule": 1.0, "mean_Å": 1.67}}, "hydrogen_bonds": {"the face's N–H to its O": {"for_each_molecule": 0.6, "mean_Å": 2.16}}, "share_of_the_face_hidden_from_above": 0.73, "widest_opening_from_above_Å": 3.4, "widest_opening_with_one_missing_Å": 3.4, "face's_protons_left_in_the_cell": {"N–H": 5}, "energy_of_adding_the_first_eV": {"r²SCAN+rVV10": -0.74, "rev-vdW-DF2": -0.68, "optB88-vdW": -0.79, "HSE06-D3(BJ)": -0.7, "ωB97M-V": -0.77, "spread": "0.11 eV (15%)"}, "loss_by_heat": {"equation": "C₂H₃O₂* + H* → AcOH", "doubts": ["Some of these results are doubtful; see the notes after them."], "note": "In r²SCAN+rVV10 its top is crossed far faster than this, and the rate is set by the escape of what leaves.", "reaction_energy_with_the_by_product_adsorbed_eV": {"r²SCAN+rVV10": 1.95, "rev-vdW-DF2": 1.85, "optB88-vdW": 1.94, "HSE06-D3(BJ)": 1.97, "ωB97M-V": 2.05, "spread": "0.20 eV (10%)"}, "reaction_energy_with_the_by_product_in_the_gas_eV": {"r²SCAN+rVV10": 4.13, "rev-vdW-DF2": 3.84, "optB88-vdW": 4.05, "HSE06-D3(BJ)": 4.16, "ωB97M-V": 4.24, "spread": "0.40 eV (10%)"}, "vibrations": "calculated", "notes_on_the_results": {"doubts": ["One of its bonds parts where no saddle was located, so its saddle is that of another stage.", "Its saddle is very loose, or another motion's.", "The layer is crowded, in that its weakest molecule gains 0.3 eV less than a lone one in r²SCAN+rVV10. Any one molecule's loss can relieve that, so a fast loss may only thin the layer."]}}, "loss_by_H₂": {"equation": "C₂H₃O₂* + H₂ → AcOH + H*", "doubts": ["Some of these results are doubtful; see the notes after them."], "vibrations": "calculated", "notes_on_the_results": {"doubts": ["The layer is crowded, in that its weakest molecule gains 0.3 eV less than a lone one in r²SCAN+rVV10. Any one molecule's loss can relieve that, so a fast loss may only thin the layer."]}}}}, "precursor_on_a_full_layer": {"Mo(110)": {"note": "These take the layer as given, though r²SCAN+rVV10 doesn't show it to stay at 250 or 400 or 550 °C.", "cell": "1.54 nm², with 130 atoms in the slab and its layer, 2×2 k-points and a cutoff of 570 eV", "doubts": ["Some of these results are doubtful; see the notes after them."], "whole_molecule": {"held_by": "the charge that it has traded with the surface, with no bond or hydrogen bond, going by distances", "shortest_distances_Å": {"its F to an inhibitor's H": 2.16}, "height_of_its_Mo_above_the_undisturbed_layer's_highest_heavy_atom_Å": 1.4, "bader_charge_of_the_bound_molecule_e": -0.73, "binding_energy_eV": {"r²SCAN+rVV10": -1.28, "rev-vdW-DF2": -0.96, "optB88-vdW": -1.19, "spread": "0.32 eV (25%)"}, "vibrations": "estimated", "desorption": {"log10_prefactor_per_second_at_400_C": 15.3, "log10_rate_constant_per_second": {"r²SCAN+rVV10": [4.3, 6.8, 8.4], "rev-vdW-DF2": [7.4, 9.2, 10.3], "optB88-vdW": [5.2, 7.5, 8.9], "spread": [3.1, 2.4, 1.9]}}}, "fastest_reaction_by_r²SCAN+rVV10_at_400_C": {"equation": "[O]* + MoF₆ → F* + [O]MoF₅*, where the inhibitor's group is in square brackets, and the product has changes beyond this equation (with all the products on the surface, 1 more F parted from the Mo)", "doubts": ["What leaves is a radical, with one unpaired electron.", "Some of these results are doubtful; see the notes after them."], "sort": "an attack at the O that anchors the inhibitor, with a ligand going to the face's Mo", "reaction_energy_eV": {"r²SCAN+rVV10": -2.22, "rev-vdW-DF2": -1.47, "optB88-vdW": -1.78, "spread": "0.75 eV (34%)"}, "vibrations": "estimated", "notes_on_the_results": {"doubts": ["No barrier was found on the path to its product. By r²SCAN+rVV10 at 400 °C its product mostly falls back, so its rate rests on the assumed further step, and would be higher if that is quicker.", "That nothing hinders its way from the gas is the learned potential's finding alone.", "The surface without what leaves was built afresh from the undisturbed layer, which gave a lower form than the search's own. No path to that form was searched.", "Other bonds changed too, or an inhibitor was pushed up, and the energies include that."]}}, "other_reactions": [{"equation": "MoF₆ → MoF₄* + F* + F*", "doubts": ["Some of these results are doubtful; see the notes after them."], "r²SCAN+rVV10": {"reaction_energy_eV": -2.13}, "notes_on_the_results": {"doubts": ["No barrier was found.", "At 400 °C its product mostly falls back.", "That nothing hinders its way from the gas is the learned potential's finding alone."]}}, {"doubts": ["Some of these results are doubtful; see the notes after them."], "r²SCAN+rVV10": {"reaction_energy_eV": -2.22}, "notes_on_the_results": {"doubts": ["Its top is a constrained structure, and no saddle.", "At 400 °C its product mostly falls back.", "Its top is a structure with its reacting bonds held near the proposed lengths, since DFT's own scan from there met no smooth crest (a tenth of such scans rose by over 0.2 eV and then fell).", "Other bonds changed too, or an inhibitor was pushed up, and the energies include that."]}}, {"equation": "MoF₆ → its products* (Mo–F parted)", "doubts": ["Some of these results are doubtful; see the notes after them."], "r²SCAN+rVV10": {"reaction_energy_eV": -2.04}, "notes_on_the_results": {"doubts": ["No barrier was found.", "At 400 °C its product mostly falls back.", "That nothing hinders its way from the gas is the learned potential's finding alone."]}}], "notes_on_the_results": {"doubts": ["The bound precursor is partly or wholly an ion, with no bond to the face or the layer. Such ions repel, so this binding holds only for about one to a cell, and doesn't show that they would fill the sites. No hybrid checked that transfer of charge, which semilocal functionals tend to overstate."]}}, "Si₃N₄": {"cell": "1.16 nm², with 125 atoms in the slab and its layer, 1×1 k-points and a cutoff of 570 eV", "whole_molecule": {"held_by": "no bond or hydrogen bond, going by distances", "shortest_distances_Å": {"its F to the face's H": 2.3}, "height_of_its_Mo_above_the_undisturbed_layer's_highest_heavy_atom_Å": 0.3, "bader_charge_of_the_bound_molecule_e": -0.32, "binding_energy_eV": {"r²SCAN+rVV10": -0.59, "rev-vdW-DF2": -0.44, "optB88-vdW": -0.7, "HSE06-D3(BJ)": -0.32, "spread": "0.38 eV (64%)"}, "vibrations": "estimated", "desorption": {"log10_prefactor_per_second_at_400_C": 15.3, "log10_rate_constant_per_second": {"r²SCAN+rVV10": [11.0, 12.0, 12.6], "rev-vdW-DF2": [12.4, 13.1, "at once"], "optB88-vdW": [10.0, 11.2, 11.9], "HSE06-D3(BJ)": ["at once", "at once", "at once"]}}}, "fastest_reaction_by_r²SCAN+rVV10_at_400_C": {"equation": "N–H* + MoF₆ → N–MoF₅* + HF", "sort": "exchange of its F with the face's N–H", "lengths_at_its_top_Å": {"N–H, parting": 1.33, "H–F, forming": 1.1, "Mo–N, forming": 2.02}, "reaction_energy_with_the_by_product_in_the_gas_eV": {"r²SCAN+rVV10": -0.24, "rev-vdW-DF2": -0.09, "optB88-vdW": -0.3, "HSE06-D3(BJ)": -0.4, "spread": "0.31 eV (129%)"}, "desorption_barrier_of_the_by_product_eV": {"r²SCAN+rVV10": 0.57, "rev-vdW-DF2": 0.43, "optB88-vdW": 0.48, "HSE06-D3(BJ)": 0.39, "spread": "0.18 eV (32%)"}, "vibrations": "calculated and from the clean face and estimated", "log10_prefactor_per_second_at_400_C": 11.2}}}, "precursor_on_a_layer_with_one_molecule_missing": {"Mo(110)": {"note": "These take the layer as given, though r²SCAN+rVV10 doesn't show it to stay at 250 or 400 or 550 °C.", "cell": "1.54 nm², with 123 atoms in the slab and its layer, 2×2 k-points and a cutoff of 570 eV", "not_searched": ["No further reaction was searched, since in the learned potential the precursor reacts freely with the face itself."], "whole_molecule": "No adsorbed state in which it stays whole is given.", "other_reactions": [{"equation": "MoF₆ → its products* (Mo–F parted)", "doubts": ["Some of these results are doubtful; see the notes after them."], "r²SCAN+rVV10": {"reaction_energy_eV": -2.1}, "notes_on_the_results": {"doubts": ["No barrier was found.", "At 400 °C its product mostly falls back.", "That nothing hinders its way from the gas is the learned potential's finding alone."]}}], "notes_on_the_results": {"doubts": ["No sound bound state of the whole precursor was found, but a pose reacted as DFT relaxed it."]}}, "Si₃N₄": {"cell": "1.16 nm², with 121 atoms in the slab and its layer, 1×1 k-points and a cutoff of 570 eV", "whole_molecule": {"held_by": "bonding of its Mo to the face's N and hydrogen bonding of its F to the face's H", "shortest_distances_Å": {"its F to the face's H": 2.2, "its Mo to the face's N": 2.26}, "height_of_its_Mo_above_the_undisturbed_layer's_highest_heavy_atom_Å": -0.9, "bader_charge_of_the_bound_molecule_e": -0.37, "binding_energy_eV": {"r²SCAN+rVV10": -0.9, "rev-vdW-DF2": -0.53, "optB88-vdW": -0.78, "HSE06-D3(BJ)": -0.69, "spread": "0.37 eV (41%)"}, "vibrations": "estimated", "desorption": {"log10_prefactor_per_second_at_400_C": 17.2, "log10_rate_constant_per_second": {"r²SCAN+rVV10": [8.8, 10.7, 11.8], "rev-vdW-DF2": [12.3, "at once", "at once"], "optB88-vdW": [9.9, 11.6, 12.6], "HSE06-D3(BJ)": [10.8, 12.2, 13.1], "spread": [3.5, null, null]}}}, "fastest_reaction_by_r²SCAN+rVV10_at_400_C": {"equation": "N–H* + MoF₆ → N–MoF₅* + HF", "sort": "exchange of its F with the face's N–H", "lengths_at_its_top_Å": {"N–H, parting": 1.32, "Mo–F, parting": 2.26, "Mo–N, forming": 2.02}, "reaction_energy_with_the_by_product_in_the_gas_eV": {"r²SCAN+rVV10": -0.39, "rev-vdW-DF2": -0.26, "optB88-vdW": -0.45, "HSE06-D3(BJ)": -0.59, "spread": "0.33 eV (85%)"}, "desorption_barrier_of_the_by_product_eV": {"r²SCAN+rVV10": 0.57, "rev-vdW-DF2": 0.43, "optB88-vdW": 0.48, "HSE06-D3(BJ)": 0.41, "spread": "0.16 eV (28%)"}, "vibrations": "calculated and from the clean face and estimated", "log10_prefactor_per_second_at_400_C": 13.2}, "other_reactions": [{"equation": "MoF₆ → MoF₅* + F*", "r²SCAN+rVV10": {"reaction_energy_eV": -1.31}, "notes_on_the_results": {"doubts": ["At 400 °C its product mostly falls back."]}}, {"equation": "[C₂H₃O₂]* + MoF₆ → F* + [C₂H₃O₂]MoF₅, where the inhibitor's group is in square brackets", "doubts": ["Some of these results are doubtful; see the notes after them."], "r²SCAN+rVV10": {"reaction_energy_with_the_by_product_in_the_gas_eV": -0.21}, "notes_on_the_results": {"doubts": ["Its saddle wasn't followed down to the reactants and the products.", "At its path's end the by-product is still bonded to a five-fold atom, so that is only an intermediate, and a higher saddle may follow.", "Other bonds changed too, or an inhibitor was pushed up, and the energies include that."]}}]}}}